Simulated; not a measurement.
{"formula": "YCrFeSi2", "space_group": "I-4m2", "property": "magnetic moments under pressure", "method": {"name": "r²SCAN, from cells of slightly less and more volume with the shape and atoms relaxed, at 0 K", "program": "dft", "known_error": "In our tests of r²SCAN on three strongly magnetic metals, the net moment's fall with pressure was within 12% of the measured one in two of them, but three times too small in YFe₂, and in 29 crystals whose d ln m/d ln V was 1 or more, another meta-GGA found no magnetic order in half, and typically differed by a factor of two in the rest."}, "notes": ["The remaining notes are on the crystal's structure and ground state.", "r²SCAN puts the magnetic metals Cr, Fe and Co too low in energy beside many of their compounds, so one that has been made can seem unstable, most of all where that element is among its competing phases.", "r²SCAN can give a metal moments that are too large, or that the real one lacks, and can choose the wrong order."], "caution": "The crystal's structure or ground state is in some doubt; see the notes after the results.", "structure": {"cell": {"a": 3.902, "c": 10.409}, "sites": [["Y", "2a", 0, 0, 0], ["Cr", "2c", 0, 0.5, 0.25], ["Fe", "2d", 0, 0.5, 0.75], ["Si", "4e", 0, 0, 0.3818]], "relaxed_in": "r²SCAN", "starting_structure": "a calculated one from the Alexandria database"}, "values": {"log_moment_slope_with_log_volume": 0.95, "hydrostatic_bulk_modulus_GPa": 129}, "ground_state": {"method": "r²SCAN", "program": "dft", "energy_above_hull_meV_per_atom": 30, "magnetic_order": "antiferromagnetic"}, "notes_on_the_results": {"notes": ["With 2% less and more volume (steps of 0.02 in ln V), and the shape and atoms relaxed, in the same magnetic order, the pressure changes by +2.70 and −2.47 GPa, which is a bulk modulus of 129 GPa. Each 1% of volume changes a by 0.32% and c by 0.36%.", "The integral of the spin density's size, which is 1.01 μB per atom, changes by −1.91% when squeezed and by +1.89% when stretched, so d ln m/d ln V is 0.95.", "The remaining notes are on the crystal's structure and ground state.", "Another structure of this formula, one from our own calculations in space group P4/nmm, lies 10 meV per atom below the crystal."]}, "run_times": {"this_property": ["r²SCAN relaxation in a fixed cell, 5 runs (20 atoms, 294 k-points, spin-polarised): from 32 s (1 step) to 72 s (3 steps) on 16 vCPUs (AMD EPYC), summing to 4.3 min."]}}